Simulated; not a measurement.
{"formula": "Sb2S3", "space_group": "Pnma", "property": "lattice thermal conductivity", "of": {"temperature_K": 600}, "method": {"name": "the phonons' Boltzmann equation with three-phonon, four-phonon and isotope scattering, and wave-like tunnelling between branches, on forces from r²SCAN+rVV10", "program": "Our DFT code, phono3py 4.13 and FourPhonon 1.3, with our own scripts for the force constants", "known_error": "In our tests near 300 K, some in PBEsol, crystals that were too anharmonic for this method or had imaginary modes came out at 0.3 to 4 times the measured value."}, "notes": ["Wavevectors q are in the reciprocal axes of the conventional cell.", "The values leave out spin–orbit coupling.", "The remaining notes are on the crystal's structure and ground state.", "The gap in r²SCAN+rVV10 is typically 20 to 30% too narrow, by our tests."], "caution": "Some of these results are doubtful; see the notes after them.", "structure": {"cell": {"a": 11.472, "b": 3.841, "c": 11.215}, "sites": [["Sb", "4c", 0.029, 0.25, 0.1734], ["Sb", "4c", 0.3525, 0.25, 0.9652], ["S", "4c", 0.0496, 0.25, 0.6224], ["S", "4c", 0.2048, 0.25, 0.3092], ["S", "4c", 0.376, 0.25, 0.5607]], "relaxed_in": "r²SCAN+rVV10", "starting_structure": "a measured one from the Crystallography Open Database"}, "values": {"conductivity_W_per_m_K": null}, "ground_state": {"method": "r²SCAN+rVV10", "program": "our DFT code", "energy_above_hull_meV_per_atom": 0, "magnetic_order": "none"}, "notes_on_the_results": {"notes": ["The conductivity isn't settled, since at 600 K the calculated widths of its phonons are on average 14.3% of their frequencies, and we trust this perturbation theory only up to 8%. The fitted force constants give no imaginary phonon.", "Much of the heat would pass by tunnelling between modes, which this method overestimates in a crystal of weakly bound layers, chains or molecules. The solution itself came to 0.80 W/(m K), as a mean over directions. That and the figures below may be far off, and count as no values. In our tests, crystals that were too anharmonic mostly came out at 0.4 to 0.9 times their measured conductivities, but CuI at 4 times. The force constants were fitted to the forces in 70 randomly displaced supercells, with Born charges found by perturbation theory in our DFT code with r²SCAN.", "By direction, the solution came to 0.37 W/(m K) along a, 1.42 along b and 0.61 along c. The lowest isn't settled, since much of it is tunnelling between modes, which this method overestimates across weakly bound layers or chains. The middle principal value, 0.61, may be too high, since 57% of it is tunnelling between modes, which this method overestimates across weakly bound chains or molecules.", "The heat capacity is 1.65 MJ/(m³ K). In displacements as large as classical thermal motion's, the cubic forces are 25% of the harmonic ones. The strongest bonds set that figure, which says little of a loosely held atom. Over all the modes, most of which carry little heat, the phonons' widths are on average 14.3% of their frequencies. Four-phonon collisions make 24% of the scattering of those that carry the heat.", "Half of the heat is carried by phonons below 33 cm⁻¹, and nine tenths below 119, in a spectrum that reaches 340. Half is carried by free paths of over 5.5 nm, in modes that hold 1.1% of the heat capacity. Half is carried by phonons that are faster than 1.9 km/s, and half by those that live longer than 3.3 ps. These medians follow whichever modes still carry the heat, so more scattering can raise them.", "By frequency, in steps of 20 cm⁻¹ from zero, the shares of the heat are 26, 33, 12, 9, 5, 4, 2, 2 and 1%, with 4% above 180. By branch, counted from the lowest at each wavevector, the first 6 carry 19, 19, 17, 4, 6 and 2%, and the other 54 together 34%.", "These are the 8 modes with the largest shares of the heat on this mesh of 325 wavevectors, each with its number of equivalent wavevectors, its frequency, speed and lifetime, and their joint share: branch 3 at q = (0, 1/13, 0), ×2, 30 cm⁻¹, 4.3 km/s, 9.5 ps, 4.1%; branch 3 at q = (1/5, 1/13, 0), ×4, 31 cm⁻¹, 3.9 km/s, 6.3 ps, 3.5%; branch 3 at q = (1/5, 0, 0), ×2, 16 cm⁻¹, 2.6 km/s, 21 ps, 2.7%; branch 2 at q = (1/5, 0, 0), ×2, 10 cm⁻¹, 1.7 km/s, 44 ps, 2.3%; branch 2 at q = (0, 1/13, 0), ×2, 17 cm⁻¹, 2.5 km/s, 15 ps, 2.2%; branch 2 at q = (1/5, 1/13, 0), ×4, 19 cm⁻¹, 2.2 km/s, 11 ps, 2.0%; branch 1 at q = (0, 0, 1/5), ×2, 11 cm⁻¹, 1.9 km/s, 26 ps, 1.8%; branch 1 at q = (1/5, 1/13, 1/5), ×8, 18 cm⁻¹, 2.0 km/s, 7.2 ps, 1.8%. The modes nearest Γ also stand for the longer waves that the mesh misses, so their shares, and those of the lowest frequencies, depend on the mesh. The four-phonon rates are sampled at random, so the lifetime and share of a mode that is scattered mostly that way can be far off.", "It would be 23% higher without four-phonon scattering, the same with one isotope of each element, and 1% lower by relaxation times, which treat every collision as resisting the flow. Tunnelling between modes gives 42% of it, or 0.34 W/(m K), which is left out of the shares of the heat above. Tunnelling isn't calculated again for any figure in grains, with one isotope or without four-phonon scattering. Our own correction for the longest sound waves, which phono3py's mesh samples poorly, gives 8% of the conductivity. In grains of 100 nm, whose walls scatter every phonon, it is 0.74 W/(m K), or 92% as much.", "At 600 K its phonons are strongly damped. Heat then also shifts their frequencies, which is left out, and can change the value by a third or more.", "A separate calculation of its harmonic spectrum, by frozen waves, found no imaginary mode at its own wavevectors.", "The remaining notes are on the crystal's structure and ground state.", "Only estimates put some other structures of this formula higher, so one may still be lower. They rest partly on a stored DFT result in ABINIT's r²SCAN, shifted by a fit to the scale of our DFT code's r²SCAN+rVV10, and partly on a structure that a learned potential relaxed, and DFT didn't."]}, "run_times": {"this_property": ["Drawing of randomly displaced supercells: 2 s on 4 vCPUs (AMD EPYC).", "Our DFT code, r²SCAN+rVV10 single point, 74 runs: from 14 s (60 atoms, 2×2×2 k-mesh) to 44 s (100 atoms, 2×2×2 k-mesh) on 16 vCPUs (AMD EPYC), summing to 29 min.", "Our DFT code, r²SCAN DFPT permittivity and Born charges with their ground state (20 atoms, 32 k-points, 32-point k-mesh for the density and further k-points of its own for the field's response): 79 s on 16 vCPUs (AMD EPYC).", "phono3py and FourPhonon, phonon Boltzmann transport with three-phonon scattering and randomly sampled four-phonon processes, after a fit of force constants to given forces (20 atoms, 325 three-phonon q-points): 4.4 min on 16 vCPUs (AMD EPYC).", "Together these used 9.3 vCPU-hours."]}}